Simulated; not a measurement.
{"formula": "Ni3ZnB", "space_group": "P6_3/mmc", "property": "electric field gradients and quadrupole couplings", "method": {"name": "r²SCAN", "program": "our DFT code", "known_error": "In our tests on 74 crystals, 83 quadrupole couplings of various elements lay typically 10% from the measured ones, and within 25% four times in five, though small ones can be far off."}, "notes": ["The gradients are for atoms at rest. Vzz is the tensor's principal value of largest size. A coupling is the size of eQVzz/h, for the isotope's tabulated quadrupole moment Q (Stone, IAEA, INDC(NDS)-0833, 2021).", "The gradient at Ni is less sure than the known error says. In our repeats of gradients over 0.3 × 10²¹ V/m² that passed our other checks, our DFT code's and VASP's sizes differed by over a quarter at 17 of 48 sites of Ni and 12 of 44 of Ir, against 4% of all others."], "caution": "Some of these results are doubtful; see the notes after them.", "values": {"sites": {"Ni": {"Vzz_1e21_V_per_m2": -1.03, "asymmetry": 0.17, "isotope": "61Ni", "quadrupole_coupling_size_MHz": 4.04, "highest_NQR_line_MHz": 2.03}, "Zn": {"Vzz_1e21_V_per_m2": -3.0, "asymmetry": 0.0, "isotope": "67Zn", "quadrupole_coupling_size_MHz": 8.86, "highest_NQR_line_MHz": 2.66}, "B": {"Vzz_1e21_V_per_m2": 0.52, "asymmetry": 0.0, "Vzz_axis": "along c (towards a neighbouring B)", "isotope": "11B", "quadrupole_coupling_size_MHz": 0.509, "highest_NQR_line_MHz": 0.254}}}, "structure": {"cell": {"a": 5.277, "c": 4.273}, "sites": [["Ni", "6h", 0.8222, 0.6444, 0.25], ["Zn", "2c", "1/3", "2/3", 0.25], ["B", "2a", 0, 0, 0]], "relaxed_in": "r²SCAN", "starting_structure": "a calculated one from the Alexandria database"}, "ground_state": {"method": "r²SCAN", "program": "our DFT code", "energy_above_hull_meV_per_atom": 121, "magnetic_order": "none"}, "notes_on_the_results": {"notes": ["By Löwdin's projections, B's p orbital along the axis of Vzz holds 0.83 electrons, and the two across it 1.00 each on average. These counts move charge from anions to cations, so they compare only between sites with like neighbours, and to about 0.03 electron. In our tests an imbalance of under 0.2 electron followed the gradient poorly.", "At Ni and Zn, a coarser mesh of k-points may change the gradient by up to a quarter, or by 0.04 × 10²¹ V/m² where it is small."]}, "run_times": {"this_property": ["Our DFT code, r²SCAN single point with electric field gradients (10 atoms, 4,864 k-points): 20 s on 16 vCPUs (Intel Xeon).", "Our DFT code, r²SCAN single point with electric field gradients (10 atoms, 2,160 k-points): 36 s on 4 vCPUs (Intel Xeon).", "Our DFT code, r²SCAN single point (10 atoms, 1,200 k-points): 30 s on 4 vCPUs (Intel Xeon).", "Together these used 9.7 vCPU-minutes."]}}